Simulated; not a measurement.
{"property": "migration barrier, by several methods", "host": "La2O3", "host_structure": "hexagonal", "defect": "interstitial Au", "charge": 1, "unpaired_electrons": 0, "definition": "The highest point of the lowest path that was found on which the guest can travel without end in at least one direction, counted from the defect's lowest form (a form is a relaxed local minimum), at a fixed charge and spin. As for diffusion in equilibrium, the path needn't pass through that form, though a guest that starts there has to get out of it first. The guest may take a host atom's site while that atom stays beside it (within 3.3 Å for the lowest form, unless the path has a lower one, and about 4.7 Å on the way, or 0.3 Å more in the larger cell). It leaves out the energy to form the defect, and any trapping at others. That path is r²SCAN's, for travel within the (0 0 1) plane. A rough first look in r²SCAN tried the charges +3, +1 and −1. This one was taken as the lowest of those over part of the gap. It needn't be the stable one at a given Fermi level.", "in_every_method": "The structures are r²SCAN's, in fixed supercells on the host's r²SCAN lattice, and the other methods' values are at those. A method shares the doubts of those that it builds on. There is no zero-point, thermal or spin–orbit term, and the two functionals have no added dispersion term. The values are for supercells with no spin polarisation, and a state with opposite moments on two parts of the defect can be lower. A charged cell has a uniform background, and no correction, which would nearly cancel in a barrier.", "check_against_measurements": "The only measured barriers of interstitials in oxides were of H, Li and He in TiO₂, SnO₂ and In₂O₃. The methods agreed far better with each other than with those. The search can miss a lower form or path, which no later method would mend, and a measured barrier can include trapping or be along a harder direction.", "methods": [{"method": "r²SCAN", "program": "dft", "how": "Plane-wave PAW DFT, on the host's r²SCAN lattice, with the supercell fixed and all atoms free. Forms were relaxed from many starts and joined by climbing-image elastic bands, in r²SCAN at 420 eV, in 90 sites with one mean-value k-point. The search then went on from its low forms and hops in 240 sites with the Γ point. In all it took 198 relaxations and 124 bands in r²SCAN. r²SCAN's barrier is from single points on the deciding structures, at 520 eV with one mean-value k-point. Those runs were made earlier, and aren't among the times below.", "known_error": "It missed 5 measured barriers in oxides by 0.42 eV on average (at worst 1.16 too low).", "barrier_eV": 0.48}, {"method": "HSE06", "program": "dft", "how": "r²SCAN's value, plus the change from r²SCAN to HSE06 in self-consistent single points, in 90 sites at 520 eV with one mean-value k-point.", "known_error": "It missed 5 measured barriers in oxides by 0.44 eV on average (at worst 1.17 too low).", "barrier_eV": 0.52}, {"method": "RPA+ on r²SCAN's orbitals", "program": "dft", "how": "r²SCAN's value, plus the change from r²SCAN to exact exchange with random-phase correlation and a local short-range correction, evaluated once on r²SCAN's orbitals. That is for the whole cell of 90 sites at 500 eV, without the cores' correlation, at the one k-point (½, ½, 0).", "known_error": "It missed 5 measured barriers in oxides by 0.47 eV on average (at worst 1.16 too low). Another k-point moved its change by up to 0.24 eV in a test with a small gap, and by 0.03 or less in four others.", "barrier_eV": 0.29, "each_run_with_its_scf": ["34.9 minutes on 32 vCPUs, with 27 GiB", "41.6 minutes on 32 vCPUs, with 27 GiB"]}, {"method": "RPA+ on HSE06's orbitals", "program": "dft", "how": "HSE06's value, plus the change from HSE06 to exact exchange with random-phase correlation and a local short-range correction, evaluated once on HSE06's orbitals. That is for the whole cell of 90 sites at 500 eV, without the cores' correlation, at the one k-point (½, ½, 0).", "known_error": "It missed 5 measured barriers in oxides by 0.47 eV on average (at worst 1.16 too low). Other k-points moved its change by up to 0.05 eV in five hops in Si and Ge.", "barrier_eV": 0.34, "each_run_with_its_scf": ["45.2 minutes on 32 vCPUs, with 43 GiB", "50.6 minutes on 32 vCPUs, with 43 GiB"]}, {"method": "CCSD(T) embedded in RPA+", "program": "dft", "how": "The value in RPA+ on HSE06's orbitals, plus the change when coupled cluster with singles, doubles and perturbative triples replaces it for 50 electrons on and around 1 Au and 4 O, in the same cell and at the same k-point. It keeps about 8 to 11 virtual natural orbitals for each occupied one, with an MP2 correction for more. The rest of the crystal stays in RPA+.", "known_error": "It missed 5 measured barriers in oxides by 0.46 eV on average (at worst 1.13 too low). A larger region or more virtual orbitals moved it by up to 0.03 eV in five simple closed-shell hops.", "barrier_eV": 0.35, "each_run_with_its_scf_and_rpa": ["80.5 minutes on 32 vCPUs, with 43 GiB", "96.8 minutes on 32 vCPUs, with 43 GiB"]}], "warnings_in_those_runs": {"correlation_precision": "With these settings, the correlated method runs partly below double precision."}, "structures": {"about": "r²SCAN's places in the smaller cell, in Å, of the atoms near the change, at the minimum and then at the saddle, where like atoms are paired by nearness. The saddle needn't lie beside the minimum, so the arrows needn't show a single hop, and an atom's periodic image may be nearer to the guest than the place that is shown. A star marks CCSD(T)'s region.", "unit_cell_ang": [[3.936, 0.0, 0.0], [-1.968, 3.408, 0.0], [0.0, 0.0, 6.124]], "supercell_ang": [[-5.904, 10.225, 0.0], [-5.904, -10.225, 0.0], [0.0, 6.817, 12.248]], "atoms": ["Au* 0.00 0.00 0.00 → 0.54 0.95 0.00", "O* -0.88 0.51 1.72 → -0.89 0.58 1.66", "O* 0.88 -0.51 -1.72 → 0.93 -0.47 -1.65", "O* -1.08 2.70 -0.93 → -1.02 2.64 -0.84", "O* 2.87 0.41 0.94 → 2.79 0.44 0.85", "La -1.29 0.74 -2.30 → -1.23 0.55 -2.15", "La 1.28 -0.74 2.31 → 1.08 -0.78 2.17", "O 1.08 -2.70 0.94 → 1.00 -2.70 0.87", "O -2.88 -0.41 -0.93 → -2.85 -0.48 -0.86", "La 3.00 0.58 -1.54 → 3.07 0.59 -1.67", "La -1.00 2.89 1.54 → -1.04 2.96 1.69", "O 2.94 2.79 -0.87 → 2.96 2.81 -0.90", "O 0.94 3.94 0.87 → 0.94 3.98 0.91"]}, "run_times": ["r²SCAN single point, in the DFT code, 2 runs (91 atoms): 18 to 20 s each on 16 vCPUs (AMD EPYC).", "HSE06 single point, in the DFT code, 2 runs (91 atoms): 84 to 105 s each on 16 vCPUs (AMD EPYC).", "RPA+ single point on r²SCAN's orbitals, in the DFT code, 2 runs (91 atoms): 2,095 to 2,500 s each on 32 vCPUs (AMD EPYC).", "RPA+ single point on HSE06's orbitals, in the DFT code, 2 runs (91 atoms): 2,714 to 3,038 s each on 32 vCPUs (AMD EPYC).", "CCSD(T) within RPA+ single point on HSE06's orbitals, in the DFT code, 2 runs (91 atoms): 4,834 to 5,809 s each on 32 vCPUs (AMD EPYC)."]}